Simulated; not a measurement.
{"formula": "NaTlBe2F6", "space_group": "C2/c", "property": "effective masses", "method": {"name": "r²SCAN without spin–orbit coupling or phonons, as the bare bands' conductivity masses, averaged over each edge's carriers at 300 K", "program": "The DFT code and BoltzTraP2 26.3.1"}, "notes": ["A carrier's mass is the harmonic mean over directions.", "The distance to the next band is the least at one k-point, among the states within 0.1 eV of the edge.", "Spin–orbit coupling on its heavy atoms can change the masses markedly.", "Coordinates of k are in the reciprocal axes of the conventional cell.", "The remaining notes are on the crystal's structure and ground state.", "Without spin–orbit coupling, the gap in r²SCAN of a halide of Tl or Pb is typically about 10% too narrow.", "With spin–orbit coupling a gap in r²SCAN is usually too narrow, so it needn't be nearer the real one than the gap without."], "caution": "Some of these results are doubtful; see the notes after them.", "structure": {"cell": {"a": 10.044, "b": 10.127, "c": 5.178, "beta": 99.46}, "sites": [["Na", "4e", 0, 0.1053, 0.25], ["Tl", "4e", 0, 0.6942, 0.25], ["Be", "8f", 0.2213, 0.419, 0.2981], ["F", "8f", 0.1256, 0.0744, 0.6524], ["F", "8f", 0.154, 0.2854, 0.2551], ["F", "8f", 0.1694, 0.4928, 0.5388]], "relaxed_in": "r²SCAN", "starting_structure": "a calculated one from the Alexandria database"}, "values": {"electron_mass_mₑ": 0.82, "electron_masses_by_direction_mₑ": {"at 4° from c": 0.73, "along b": 0.85, "at 4° from the normal to the bc plane": 0.91}, "electron_density_of_states_mass_mₑ": 0.81, "effective_density_of_conduction_states_at_300_K_per_cm3": 1.8e+19, "conduction_bottom_at": "zone-boundary point k = (0, 1, 0)", "distance_to_the_next_conduction_band_eV": 0.33, "hole_mass_mₑ": 4.7, "hole_masses_by_direction_mₑ": {"at 8° from c": 2.0, "at 8° from the normal to the bc plane": 9.5, "along b": 28}, "hole_density_of_states_mass_mₑ": 8.4, "effective_density_of_valence_states_at_300_K_per_cm3": 6.1e+20, "valence_top_at": "near k = (0.65, 0.01, 0.44)", "distance_to_the_next_valence_band_eV": 0.0}, "ground_state": {"method": "r²SCAN", "program": "dft", "energy_above_hull_meV_per_atom": 17, "magnetic_order": "none"}, "notes_on_the_results": {"on_the_method": {"known_error": "We have no test on bands as narrow as its holes', whose masses depend strongly on the functional, and whose real carriers often hop as small polarons."}}, "run_times": {"this_property": ["r²SCAN single point with band energies, 5 runs (20 atoms, 40 k-points): from 5 s (bands at 60 k-points) to 27 s (bands at 320 k-points) on 16 vCPUs, summing to 88 s.", "r²SCAN single point with band energies (20 atoms, 40 k-points, bands at 1 k-point): 6 s on 4 vCPUs (Intel Xeon).", "BoltzTraP2, band interpolation and Boltzmann transport (20 atoms, 4 bands, 571 irreducible k-points): 7 s on 4 vCPUs (AMD EPYC).", "Together these used 24 vCPU-minutes."]}}